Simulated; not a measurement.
{"film": "HfN", "face": "HfN(100)", "precursor": "Hf(N(CH3)2)4", "co_reactants": ["H2", "NH3"], "about": "A calculated cycle of thermal atomic layer deposition (ALD), in growth on one face of the film itself, so it says nothing of nucleation on another material. Its values are calculated, and use a measurement only where they say so. The precursor and the process may never have been tried, and volatility wasn't calculated. * marks an adsorbed species, (g) a gas and (s) a solid. Formulas show which atoms are joined, and no multiple bonds.", "caveat": "In rev-vdW-DF2's tests of this slab with Cl, CO and an adatom, a finer k-mesh than the energies' moved an energy of adsorption by up to 0.02 eV (1.1%), a wider cell (where the site was the same) by 0.01 eV (0.6%), and more held layers by 0.07 eV (3.0%), where the percentages are of those energies' mean size. Its low work function can bring the program's warning of density in the vacuum, but 7.5 Å more vacuum moved the energies of NH₃, NH₂ and Br by at most 0.001 eV (0.1% of their binding). Vibrations are taken on a rigid slab, so by the reduced mass the stretch of a bond to one of its N, other than H's, can be a quarter or more too low.", "series": ["Thermal ALD on HfN(100) with H2 and then NH3, in which the metal's precursor changes", "Thermal ALD on HfN(100) from Hf(N(CH3)2)4, in which the co-reactant changes", "Thermal ALD from Hf(N(CH3)2)4 and H2 and then NH3, in which the film or its face changes"], "conditions": "Hf(N(CH3)2)4 at 10 Pa for 2 s, then H2 at 100 Pa for 10 s, then NH3 at 100 Pa for 10 s, each followed by 5 s in vacuum.", "method": {"slab": "The slab was cut from the crystal at rev-vdW-DF2's lattice (a = 4.529 Å), and is 6.9 Å thick, with its lowest 50% of atoms held and Hf and N outermost. In rev-vdW-DF2 it had the lowest surface energy of 6 endings with the film's own formula, of 6 low-index faces that aren't polar, each in its smallest cell.", "dft": "Plane-wave PAW DFT in our DFT code. Each adsorbed fragment and each step was calculated alone on a slab about 11 to 14 Å wide. Learned potentials proposed poses and paths, and rev-vdW-DF2 gave the structures and the adsorbates' harmonic vibrations. r²SCAN+rVV10, optB88-vdW and RPBE are single points on those. optB88-vdW is close kin to rev-vdW-DF2, so their agreement shows little. RPBE has no dispersion, and can leave a molecule unbound on those structures, which acts as a false barrier to its landing, so its kinetics means little for bulky precursors.", "network": "The steps were listed by rule: the loss of each ligand, the scissions of small fragments, chosen transfers of H and of ligands, and the ways to volatile products. A step outside that list may be faster. A metal complex or silane that any of our cycles doses is taken only in the pose in which it lands, even where a step makes it on the face. Some have a form that is lower by 0.2 to about 2 eV, so such a step can be far too slow. A larger ligand breaks down only by the one or two routes that a rough search with the learned potential PET-MAD found easiest, and takes H in one order. That choice matters: for one Ru precursor, adding other cycles' carbon fragments cut the growth 7 to 600 times, and the precursor's own deposition thousands of times. On a nitride the metal can also take one NH3, or a fragment of it, which may have fewer H as ligands leave. It keeps that while its other ligands leave in one assumed order. The metal and its N then join a nitride as at a kink, bare or with one adsorbed O, or in the further run with one halogen, and nitrides can grow in every run. No N bridges two adsorbed metal atoms, and the slab's own N can be bonded to, but leaves only by way of the solid. An amine or a hydrazine gives the metal N only by breaking on the face. For crowding, species with only N, H and the metal count as a co-reactant's, whichever reactant brought their N.", "rates": "Harmonic transition-state theory, on the adsorbates' own modes less a saddle's lowest, with those under 50 cm⁻¹ raised to that, and ideal gases with their full entropy. There's no tunnelling, and equivalent paths count once. Diffusion and a molecule's landing in its adsorbed state are assumed to have no barrier. An atom joins or leaves a solid, with no barrier, as a bare adatom. On a flat face a lone one usually lies well above the solid, so the last ligand may leave more easily at a real step or island. A metal atom can also do so with one of the face's O, as at a kink, and in a further run with one halogen. Either can give etching, which may or may not be real. Where DFT's layers of a compound film's own elements, or of Al or Zn, gather into islands, atoms also pass straight between those and the solids, which can speed etching as well as growth, though a step's values are a lone adatom's. Other atoms first have to leave theirs.", "simulation": "Our own mean-field rate equations, with 15 sites a nm² and nothing fitted to measurements, ran from the clean face for up to 100 cycles. Residues can go on building up for thousands, so even a growth that isn't marked as still changing may later fall, or stop. By-products never return, one with a metal, Si or B but no C or H leaves no faster than its vapour pressure in that functional allows (where it isn't also a reactant, and the calculated solids and 100 Pa of O2 can make it up; RPBE's is often many powers of ten above the others', and can give false etching), and the face keeps its structure. In a cycle, residues stay on top and block the face, and a solid that their chemical potentials favour is only noted. The precursor was also run by itself, on the steps that all its cycles on this face share, and once more with its metal's carbides, nitrides, oxides and phosphides free to grow and one atomic layer of the film within reach. Any carbon of its own can also become graphite, with no barrier, in a third such run, and in no other. In those three its own O, and its N except on a nitride, are crowded as its other fragments are. No other solid has a surface of its own, so the model can miss the growth of an oxide that ends a real window. The cycles ended sooner only where they repeated exactly, or were very slow to integrate. Any others are marked as still changing if their deposit varied by over 5% plus 0.005 atoms a nm² in the last 30, unless they swing. A swing's mean can depend on the time steps. The metal and each calculated compound of the film's two elements can grow, with no barrier to nucleation or to mixing, though a bare metal atom reaches a compound only through its pure solid, and one atomic layer of the earlier film can react in each cycle, or in the whole of a reactant's run by itself. Many windows rest on that depth. Bare foreign adatoms that are under 1e-20 a site name no solid, unless the face also holds islands of them, or bare carbon chains.", "crowding": "A fragment's binding weakens as in DFT's layers of it, or of one with the same two or more atoms other than H, and steeply beyond the densest, which a small cell can make too sharp for a large ligand. Any other, and NH3, is raised by the layer's spreading pressure times its van der Waals footprint, and if it's volatile by at most its binding. Any attraction in DFT's layers is left out, unless single atoms gather into islands. A gas with a calculated vapour pressure counts as volatile above 1e-4 Pa, a sharp switch that can itself start or stop the growth. Only this cycle's own layers lend their curves, so another cycle on this face may crowd the same fragment differently. A molecule that may lie on top of the layer takes almost no room, so one that evaporates slowly can pile up past a layer. A metal complex's saddle is raised as its reactants are, and any other by the mean of its two sides. There are no hydrogen bonds between unlike species, so NH3 and H2O are hindered too much. In 5678 of our rev-vdW-DF2 calculations of a fragment or a saddle in a layer of another, made after this rule was chosen, the mean rise was 0.52 eV, and 0.80 eV by this rule, whose mean error was 0.50 eV (77% of the rises' mean size). 40% of those layers were of O, CO, Cl or F, and 75% on pure metals. A full layer can jam, since a step's products need their whole size in it, which can give a false lack of growth. Growth can be very sensitive to those sizes: making one residue 7% smaller cut one cycle's a hundredfold, and giving fragments that differ only in H their own sizes, in place of one, moved some onsets by over 200 K, in several functionals alike. The model also assumes that H crowds only H, that bare metal atoms crowd only each other, that a co-reactant's own O, N, halogen, Si, B, Al or Zn species crowd only each other (but for O beside a halide or oxide precursor), and that all the rest crowd each other. In DFT's layers those groups do crowd each other. The assumption stands in for a real layer's defects and for reactions on top of it, so the groups' amounts can add up to more than a real face holds. One further run has a single group. Where a layer was calculated in two cells, and its lone fragment binds more strongly in the wider one than in the narrower, that gain is left out, as is any smaller repulsion."}, "checks_against_measurements": ["This model missed our pass mark against published processes (70% of each outcome right, and temperatures within 50 K, better than guessing their median and 75% in order). So did an earlier version, whose cases guided its changes. It ran at its own doses, on flat faces, and is fitted to no case, but wasn't built blind to any. Growth counted, self-limited or not, at any temperature that the paper tried, unless one foreign solid stayed favoured. The figures are rev-vdW-DF2's. Its new cases are too few for a pass. Of 6 processes that grew the metal, it grew it in 3, but all of those are just old cases with one more dose. In 6 that grew an oxide or a nitride, it grew no metal, but nothing else either. For 7 precursors, its temperatures of decomposition were a mean 219 K from the published ones (42% of the absolute temperature; +162 K with its sign), or 120 K (23%; +40 K) if their carbon can become graphite, against 85 K for guessing their median. Many of the published ones are only upper bounds, and one is disputed. On the old cases, which are no test of the changes, it grew the metal in 19 of the 24 that did (RPBE in 4, and rev-vdW-DF2 in 2 if every adsorbate crowds every other), and wrongly in 3 of the 11 that didn't. It was off by 78 K (16%; +58 K) in 18 lowest reported temperatures of growth, against 47 K for guessing, and by 267 K (50%; +255 K) in 8 of decomposition, or 126 K (24%; +37 K) with graphite, against 86 K. Temperatures outside 50 to 650 °C count as those ends, and without graphite 9 of the 15 precursors didn't decompose below 650 °C. Most of the processes that grew the metal burn the ligands of Ru, Rh or Ir, and none confirms the model's growth from a chloride, or of a silicide or an aluminide.", "The model also missed our pass mark on published processes for Co, Cu, Ni, Pt, W and four nitrides, with no silicide or aluminide among them. They were listed beforehand, but the model was then changed after runs on closely related cycles, and a few weren't calculated. In rev-vdW-DF2 it grew the metal in 13 of 15 that did (7 if every adsorbate crowds every other, and 4 in RPBE), though two of those were only a Cu precursor's own decomposition. The count stayed at 13 until more of nitrogen's steps were added, which made it 14, but that came after these results had been seen, so the gain is no test. It grew the metal in just 2 of 12 more that had been set aside as poorer tests. It grew a conducting nitride in 2 of 10 that did, and only from 450 °C. Of 28 that gave an oxide, another nitride or nothing, it wrongly grew the conductor in 11 (4 with that crowding), and nothing in 14. With O₂ or O₃ as the only co-reactant, all 12 processes of Co, Cu, Ni and W really gave oxides, but it gave the metal in 7. It was off by a mean 122 K (23% of the absolute temperature; +89 K with its sign) in 11 lowest reported temperatures of growth, most of all on the nitrides, against 79 K for guessing their median. In 11 temperatures of decomposition, many only bounds and none on Cu or Ni, it was off by 264 K (51%; +264 K), or 135 K (26%; +84 K) with graphite, against 66 K. Those figures count as 650 °C the 2 that didn't grow below that, and the 7 that didn't decompose (1 with graphite).", "Against the tabulated enthalpies of 26 whole reactions of 12 precursors (halides, carbonyls and RuO₄), for each molecule of precursor, the mean absolute error was 1.57 eV (47% of the mean size) in rev-vdW-DF2, 1.59 (47%) in r²SCAN+rVV10, 1.94 (57%) in optB88-vdW and 1.76 (52%) in RPBE. Every one was too far uphill in every method, so the methods' spread doesn't show this error. VASP repeated three of them in all but RPBE, and was a further 0.05 to 0.36 eV uphill (2% to 13% of the error). In rev-vdW-DF2, 93 differences between them of over 0.3 eV (5.1 on average) were 15% off, and 95% had the right sign. So rev-vdW-DF2 missed our pass mark (0.5 eV and 15%). For 3 that burn two precursors' ligands, the mean absolute error was 5.53 eV (8.9% of the mean size) in rev-vdW-DF2, 4.46 (7.1%) in r²SCAN+rVV10, 5.67 (9.1%) in optB88-vdW and 4.88 (7.8%) in RPBE. So rev-vdW-DF2 missed our pass mark (the same).", "Against 15 barriers of small molecules on Ru, Rh, Ir and NiAl, derived from measurements (three are those of functionals that match molecular beams, one of them RPBE), the mean absolute error was 0.41 eV (46% of the mean size) in rev-vdW-DF2, 0.50 (55%) in r²SCAN+rVV10, 0.35 (39%) in optB88-vdW and 0.16 (18%) in RPBE. On average rev-vdW-DF2 put the 7 from the gas 0.56 eV (77%) too low, the 5 splittings on the surface 0.29 eV (31%) too low and the 3 recombinations 0.28 eV (22%) too high. In rev-vdW-DF2, 29 differences between them of over 0.2 eV (0.87 on average) were 58% off, and 86% had the right sign. So rev-vdW-DF2 missed our pass mark (0.2 eV and 25%, with differences under 50% off and 85% right in sign). RPBE met it. Trends between faces are barely tested. No measured case had a halogen, a precursor or a large ligand, or was on Mo or a silicide.", "Against 9 binding energies of H, O and small molecules on Ru, Rh and Ir, derived from measurements, the mean absolute error was 0.33 eV (29% of the mean size) in rev-vdW-DF2, 0.49 (43%) in r²SCAN+rVV10, 0.33 (29%) in optB88-vdW and 0.29 (25%) in RPBE. In rev-vdW-DF2, all of them were too strong. RPBE's error is mostly that of NH₃ and two alkanes, which it binds too weakly or not at all. In rev-vdW-DF2, 7 differences between them of over 0.2 eV (0.61 on average) were 25% off, and 100% had the right sign. So rev-vdW-DF2 missed our pass mark (0.2 eV and 25%, with differences under 50% off and 85% right in sign). Trends between faces are barely tested. No measured case had a halogen, a precursor or a large ligand, or was on Mo or a compound."], "this_network": {"fragments": 84, "steps": {"with a saddle": 168, "with no saddle on their lowest proposed path": 5, "with an estimated top": 4, "left out for want of a value": 1}, "layers": 13, "left_out": ["Hf(N(CH3)2)4(NH3)* → Hf(HN(CH3)2)(N(CH3)2)3(NH2)*"]}, "how_steps_are_given": "Each functional's list is the reaction energy and the barrier (electronic, in eV), and log10 of the rate constant per second at 200, 300 and 400 °C. All are for the bare face, and count from reactants that lie apart, so crowding changes them. A rate is the constant times each reactant's coverage, and a landing's is for one site at its dose's pressure. The bonds and the prefactor are rev-vdW-DF2's, and the prefactor goes with the electronic barrier at 300 °C. The lists of fastest steps rank only scissions, chosen transfers and desorption, and not additions or most other reverse steps, which may be faster.", "cycle": {"simulation": "rev-vdW-DF2's at 300 °C", "outcome": "self-limited growth, off the film's composition, with solid C favoured", "its last cycle's balance for each Hf atom, to two figures, without traces but with side reactions, which an endless supply of gas can make huge": "Hf(N(CH3)2)4(g) + 2.2 NH3(g) → 0.33 Hf3N4(s) + 3.2 CH3NCH2(g) + 0.11 C2H4(g) + 0.045 CH2NH(g) + 1.3 HCN(g) + 6.3 H2(g) + 0.19 N2(g)", "route": "One closed route along that cycle's net flows, for one unit of Hf3N4. Others run beside it, so its net reaction needn't be the balance. On balance this route takes up no H2.", "net": {"reaction": "3 Hf(N(CH3)2)4(g) + 4 NH3(g) → Hf3N4(s) + 12 CH3NCH2(g) + 12 H2(g)", "electronic energy, and free energy at 200, 300 and 400 °C with each gas at 1 bar, in eV": {"rev-vdW-DF2": [11.45, -2.25, -4.43, -6.64], "r²SCAN+rVV10": [12.87, -0.83, -3.01, -5.23], "optB88-vdW": [11.32, -2.38, -4.57, -6.78], "RPBE": [11.34, -2.35, -4.54, -6.75]}, "agreement": "The functionals agree on the sign at 300 °C, where they differ by up to 1.56 eV, or 38% of its mean size."}, "doses": [{"dose": "Hf(N(CH3)2)4", "sum": "3 Hf(N(CH3)2)4(g) + 3 NH* → 3 HfN(s) + 12 CH3NCH2(g) + 15/2 H2(g)", "steps": [{"step": "Hf(N(CH3)2)4(g) → Hf(N(CH3)2)4*", "times": "3", "rev-vdW-DF2": [-3.17, 0.0, 3.6, 3.6, 3.6], "r²SCAN+rVV10": [-3.81, 0.0, 3.6, 3.6, 3.6], "optB88-vdW": [-3.47, 0.0, 3.6, 3.6, 3.6], "RPBE": [-0.12, 0.0, -6.0, -6.0, -6.0]}, {"step": "Hf(N(CH3)2)4* → Hf(CH3NCH2)(N(CH3)2)3* + H*", "times": "3", "rev-vdW-DF2": [-0.67, 0.41, 9.3, 9.8, 10.2], "r²SCAN+rVV10": [-1.0, 0.29, 10.6, 10.9, 11.1], "optB88-vdW": [-0.76, 0.42, 9.3, 9.8, 10.2], "RPBE": [-0.7, 0.45, 8.9, 9.5, 9.9], "bonds_at_the_saddle": "C–H 1.45 Å", "log10_prefactor": 13.4}, {"step": "Hf(CH3NCH2)(N(CH3)2)3* → Hf(N(CH3)2)3* + CH3NCH2*", "times": "3", "note": "Its lowest proposed path had no saddle. Any further barrier is the height of a pose on that path over the lowest one.", "rev-vdW-DF2": [0.69, 1.29, -0.5, 1.9, 3.5], "r²SCAN+rVV10": [0.59, 1.31, -0.6, 1.7, 3.4], "optB88-vdW": [0.59, 1.24, 0.0, 2.3, 3.9], "RPBE": [0.11, 1.24, 0.0, 2.3, 3.9], "log10_prefactor": 13.2}, {"step": "Hf(N(CH3)2)3* + NH* → Hf(N(CH3)2)3(NH)*", "times": "3", "rev-vdW-DF2": [-1.92, 0.2, 9.9, 10.2, 10.5], "r²SCAN+rVV10": [-1.89, 0.28, 9.1, 9.6, 9.9], "optB88-vdW": [-1.84, 0.25, 9.4, 9.8, 10.1], "RPBE": [-1.67, 0.52, 6.5, 7.5, 8.1], "bonds_at_the_saddle": "Hf–N 3.54 Å", "log10_prefactor": 12.0}, {"step": "Hf(N(CH3)2)3(NH)* → Hf(N(CH3)2)2(NH)* + N(CH3)2*", "times": "3", "rev-vdW-DF2": [0.49, 1.0, 2.3, 4.2, 5.5], "r²SCAN+rVV10": [0.4, 1.06, 1.7, 3.6, 5.0], "optB88-vdW": [0.47, 1.0, 2.3, 4.2, 5.5], "RPBE": [0.55, 0.95, 2.8, 4.6, 5.9], "bonds_at_the_saddle": "Hf–N 3.40 Å", "log10_prefactor": 13.0}, {"step": "Hf(N(CH3)2)2(NH)* → Hf(N(CH3)2)2N* + H*", "times": "3", "rev-vdW-DF2": [-0.07, 1.32, -0.2, 2.0, 3.5], "r²SCAN+rVV10": [-0.19, 1.44, -1.6, 0.9, 2.6], "optB88-vdW": [-0.2, 1.32, -0.2, 2.0, 3.6], "RPBE": [-0.17, 1.41, -1.2, 1.2, 2.9], "bonds_at_the_saddle": "N–H 1.52 Å", "log10_prefactor": 13.6}, {"step": "Hf(N(CH3)2)2N* → Hf(N(CH3)2)N* + N(CH3)2*", "times": "3", "rev-vdW-DF2": [1.08, 1.4, -1.6, 0.9, 2.7], "r²SCAN+rVV10": [1.05, 1.48, -2.5, 0.2, 2.1], "optB88-vdW": [1.04, 1.39, -1.5, 1.0, 2.8], "RPBE": [0.72, 1.41, -1.8, 0.8, 2.6], "bonds_at_the_saddle": "Hf–N 3.52 Å", "log10_prefactor": 13.2}, {"step": "Hf(N(CH3)2)N* → HfN* + N(CH3)2*", "times": "3", "rev-vdW-DF2": [0.63, 0.94, 3.2, 4.9, 6.1], "r²SCAN+rVV10": [0.68, 0.97, 2.8, 4.6, 5.8], "optB88-vdW": [0.58, 0.91, 3.6, 5.2, 6.3], "RPBE": [0.31, 0.86, 4.0, 5.6, 6.6], "bonds_at_the_saddle": "Hf–N 3.29 Å", "log10_prefactor": 13.1}, {"step": "N(CH3)2* → CH3NCH2* + H*", "times": "9", "rev-vdW-DF2": [0.17, 0.8, 4.2, 5.6, 6.5], "r²SCAN+rVV10": [-0.11, 0.85, 3.7, 5.1, 6.1], "optB88-vdW": [0.03, 0.78, 4.5, 5.8, 6.7], "RPBE": [0.11, 0.99, 2.2, 3.9, 5.1], "bonds_at_the_saddle": "C–H 2.09 Å", "log10_prefactor": 12.6}, {"step": "CH3NCH2* → CH3NCH2(g)", "times": "12", "rev-vdW-DF2": [1.97, 1.97, -3.6, 0.0, 2.5], "r²SCAN+rVV10": [2.43, 2.43, -8.5, -4.1, -1.0], "optB88-vdW": [2.15, 2.15, -5.5, -1.6, 1.1], "RPBE": [1.34, 1.34, 3.1, 5.5, 7.2], "log10_prefactor": 17.3}, {"step": "HfN* → HfN(s), as at a kink, with no saddle by assumption", "times": "3", "reaction_energy_eV": {"rev-vdW-DF2": -3.27, "r²SCAN+rVV10": -3.31, "optB88-vdW": -3.12, "RPBE": -2.89}}, {"step": "2 H* → H2*", "times": "15/2", "rev-vdW-DF2": [0.57, 1.15, 0.9, 3.0, 4.5], "r²SCAN+rVV10": [0.92, 1.37, -1.5, 1.1, 2.9], "optB88-vdW": [0.73, 1.28, -0.5, 1.8, 3.5], "RPBE": [0.76, 1.35, -1.2, 1.3, 3.0], "bonds_at_the_saddle": "H–H 1.17 Å", "log10_prefactor": 13.1}, {"step": "H2* → H2(g)", "times": "15/2", "rev-vdW-DF2": [0.15, 0.15, 12.4, 12.5, 12.6], "r²SCAN+rVV10": [0.22, 0.22, 11.7, 11.9, 12.1], "optB88-vdW": [0.16, 0.16, 12.3, 12.5, 12.5], "RPBE": [-0.05, 0.0, 13.0, 13.1, 13.1], "log10_prefactor": 13.9}]}, {"dose": "NH3", "sum": "3 HfN(s) + 4 NH3(g) → Hf3N4(s) + 9/2 H2(g) + 3 NH*", "steps": [{"step": "NH3(g) → NH3*", "times": "4", "rev-vdW-DF2": [-1.07, 0.0, 5.3, 5.2, 5.2], "r²SCAN+rVV10": [-1.17, 0.0, 5.3, 5.2, 5.2], "optB88-vdW": [-1.11, 0.0, 5.3, 5.2, 5.2], "RPBE": [-0.59, 0.0, 5.3, 5.2, 5.2]}, {"step": "NH3* → NH2* + H*", "times": "9", "rev-vdW-DF2": [-0.43, 1.02, 2.7, 4.3, 5.4], "r²SCAN+rVV10": [-0.74, 0.99, 3.0, 4.5, 5.6], "optB88-vdW": [-0.59, 1.06, 2.3, 4.0, 5.2], "RPBE": [-0.46, 1.06, 2.2, 3.9, 5.1], "bonds_at_the_saddle": "N–H 1.46 Å", "log10_prefactor": 13.3}, {"step": "2 H* → H2*", "times": "9/2", "values": "as above"}, {"step": "H2* → H2(g)", "times": "9/2", "values": "as above"}, {"step": "2 NH2* → NH3* + NH*", "times": "5", "rev-vdW-DF2": [1.08, 1.08, 3.5, 5.6, 7.1], "r²SCAN+rVV10": [1.15, 1.15, 2.7, 5.0, 6.6], "optB88-vdW": [1.06, 1.06, 3.7, 5.8, 7.3], "RPBE": [0.8, 0.8, 6.5, 8.1, 9.2], "bonds_at_the_saddle": "N–H 1.41 Å, N–H 1.25 Å", "log10_prefactor": 15.1}, {"step": "2 NH* → NH2* + N*", "rev-vdW-DF2": [0.31, 0.72, 5.0, 6.1, 6.9], "r²SCAN+rVV10": [0.36, 0.76, 4.6, 5.8, 6.7], "optB88-vdW": [0.39, 0.82, 3.9, 5.3, 6.2], "RPBE": [0.72, 1.11, 0.9, 2.7, 4.0], "bonds_at_the_saddle": "N–H 1.33 Å, N–H 1.31 Å", "log10_prefactor": 12.5}, {"step": "3 HfN(s) + N* → Hf3N4(s)", "reaction_energy_eV": {"rev-vdW-DF2": -1.29, "r²SCAN+rVV10": -1.35, "optB88-vdW": -1.24, "RPBE": -0.97}}]}]}, "competing_reactions": {"fastest_steps_of_each_reactant_and_ligand": {"Hf(N(CH3)2)4*": [{"step": "Hf(N(CH3)2)4* → Hf(CH3NCH2)(N(CH3)2)3* + H*", "values": "as above"}, {"step": "Hf(N(CH3)2)4* → Hf(N(CH3)2)3* + N(CH3)2*", "rev-vdW-DF2": [-0.15, 0.64, 6.6, 7.8, 8.5], "r²SCAN+rVV10": [-0.3, 0.58, 7.3, 8.3, 9.0], "optB88-vdW": [-0.2, 0.63, 6.8, 7.9, 8.7], "RPBE": [-0.7, 0.6, 7.1, 8.1, 8.9], "bonds_at_the_saddle": "Hf–N 3.54 Å", "log10_prefactor": 13.4}, {"step": "Hf(N(CH3)2)4* + H* → Hf(N(CH3)2)3* + HN(CH3)2*", "note": "Its top is the highest of several saddles.", "rev-vdW-DF2": [0.29, 1.6, -5.5, -2.5, -0.4], "r²SCAN+rVV10": [0.42, 1.75, -7.1, -3.8, -1.5], "optB88-vdW": [0.4, 1.76, -7.2, -3.9, -1.5], "RPBE": [-0.02, 1.73, -6.9, -3.6, -1.3], "bonds_at_the_saddle": "Hf–N 2.26 Å, N–H 1.25 Å", "log10_prefactor": 11.6}, {"step": "Hf(N(CH3)2)4* → Hf(N(CH3)2)4(g)", "rev-vdW-DF2": [3.17, 3.17, -9.9, -4.2, -0.2], "r²SCAN+rVV10": [3.81, 3.81, -16.7, -9.8, -5.0], "optB88-vdW": [3.47, 3.47, -13.1, -6.8, -2.4], "RPBE": [0.12, 0.12, 13.0, 13.1, 13.1], "log10_prefactor": 23.7}], "H2*": [{"step": "H2* → H2(g)", "values": "as above"}, {"step": "H2* → 2 H*", "rev-vdW-DF2": [-0.57, 0.58, 6.6, 7.4, 8.0], "r²SCAN+rVV10": [-0.92, 0.45, 7.9, 8.6, 9.0], "optB88-vdW": [-0.73, 0.55, 6.9, 7.7, 8.2], "RPBE": [-0.76, 0.58, 6.5, 7.4, 8.0], "bonds_at_the_saddle": "H–H 1.17 Å", "log10_prefactor": 12.5}], "NH3*": [{"step": "NH3* + NH* → 2 NH2*", "rev-vdW-DF2": [-1.08, 0.0, 13.0, 13.1, 13.1], "r²SCAN+rVV10": [-1.15, 0.0, 13.0, 13.1, 13.1], "optB88-vdW": [-1.06, 0.0, 13.0, 13.1, 13.1], "RPBE": [-0.8, 0.0, 13.0, 13.1, 13.1], "bonds_at_the_saddle": "N–H 1.41 Å, N–H 1.25 Å", "log10_prefactor": 13.1}, {"step": "NH3* + N* → NH2* + NH*", "rev-vdW-DF2": [-1.4, 0.0, 13.0, 13.1, 13.1], "r²SCAN+rVV10": [-1.51, 0.0, 13.0, 13.1, 13.1], "optB88-vdW": [-1.45, 0.0, 13.0, 13.1, 13.1], "RPBE": [-1.52, 0.0, 13.0, 13.1, 13.1], "bonds_at_the_saddle": "N–H 1.44 Å, N–H 1.26 Å", "log10_prefactor": 13.1}, {"step": "N(CH3)2* + NH3* → HN(CH3)2* + NH2*", "rev-vdW-DF2": [0.01, 0.01, 10.0, 10.2, 10.3], "r²SCAN+rVV10": [-0.01, 0.0, 10.3, 10.4, 10.5], "optB88-vdW": [0.01, 0.01, 10.1, 10.2, 10.4], "RPBE": [0.22, 0.22, 7.8, 8.4, 8.8], "bonds_at_the_saddle": "N–H 1.31 Å, N–H 1.33 Å", "log10_prefactor": 10.3}, {"step": "NH3* → NH3(g)", "rev-vdW-DF2": [1.07, 1.07, 4.5, 6.3, 7.5], "r²SCAN+rVV10": [1.17, 1.17, 3.4, 5.4, 6.7], "optB88-vdW": [1.11, 1.11, 4.1, 5.9, 7.2], "RPBE": [0.59, 0.59, 9.6, 10.5, 11.1], "log10_prefactor": 15.7}, {"step": "NH3* → NH2* + H*", "values": "as above"}], "N(CH3)2*": [{"step": "N(CH3)2* + NH3* → HN(CH3)2* + NH2*", "values": "as above"}, {"step": "N(CH3)2* → CH3NCH2* + H*", "values": "as above"}]}, "the_precursor_alone": {"about": "One dose and purge of the precursor on the clean face at 400 °C, in rev-vdW-DF2's simulation.", "gases_given_off_less_taken_up_per_nm2": {"H2(g)": 13, "CH3NCH2(g)": 5.4, "HCN(g)": 3.4, "Hf(N(CH3)2)4(g)": -3.2, "C2H4(g)": 2.6, "CH3(g)": 0.58, "C2H2(g)": 0.07}, "left_on_each_nm2": {"CN*": 2.7, "Hf*": 2.5, "Hf(CH3NCH2)(N(CH3)2)*": 0.58, "CH3*": 0.11}, "one_of_its_routes": "Hf(N(CH3)2)4(g) → Hf(CH3NCH2)(N(CH3)2)* + 2 CH3NCH2(g) + 3/2 H2(g)", "steps": [{"step": "Hf(N(CH3)2)4(g) → Hf(N(CH3)2)4*", "values": "as above"}, {"step": "Hf(N(CH3)2)4* → Hf(CH3NCH2)(N(CH3)2)3* + H*", "values": "as above"}, {"step": "Hf(CH3NCH2)(N(CH3)2)3* → Hf(N(CH3)2)3* + CH3NCH2*", "values": "as above"}, {"step": "Hf(N(CH3)2)3* → Hf(N(CH3)2)2* + N(CH3)2*", "rev-vdW-DF2": [0.11, 1.05, 2.1, 4.1, 5.4], "r²SCAN+rVV10": [0.07, 1.09, 1.7, 3.7, 5.2], "optB88-vdW": [0.07, 1.04, 2.2, 4.2, 5.5], "RPBE": [0.14, 0.9, 3.7, 5.4, 6.6], "bonds_at_the_saddle": "Hf–N 3.33 Å", "log10_prefactor": 13.3}, {"step": "Hf(N(CH3)2)2* → Hf(CH3NCH2)(N(CH3)2)* + H*", "rev-vdW-DF2": [0.07, 0.58, 8.0, 8.8, 9.4], "r²SCAN+rVV10": [-0.16, 0.57, 8.0, 8.9, 9.5], "optB88-vdW": [-0.02, 0.64, 7.4, 8.3, 9.0], "RPBE": [-0.31, 0.58, 8.0, 8.8, 9.4], "bonds_at_the_saddle": "C–H 1.51 Å", "log10_prefactor": 13.9}, {"step": "N(CH3)2* → CH3NCH2* + H*", "values": "as above"}, {"step": "CH3NCH2* → CH3NCH2(g)", "times": "2", "values": "as above"}, {"step": "2 H* → H2*", "times": "3/2", "values": "as above"}, {"step": "H2* → H2(g)", "times": "3/2", "values": "as above"}]}, "by_thermodynamics": {"about": "Each reactant's most favourable overall reaction by itself or with the film, whatever its rate, among the calculated solids and this network's gases, by rev-vdW-DF2's free energy at 300 °C.", "Hf(N(CH3)2)4": {"reaction": "8 HfN(s) + Hf(N(CH3)2)4(g) → 3 Hf3N4(s) + 2 C(s) + 6 CH4(g)", "electronic energy, and free energy at 200, 300 and 400 °C with each gas at 1 bar, in eV": {"rev-vdW-DF2": [-6.84, -9.88, -10.42, -10.93], "r²SCAN+rVV10": [-8.28, -11.33, -11.86, -12.38], "optB88-vdW": [-7.22, -10.26, -10.79, -11.31], "RPBE": [-5.76, -8.8, -9.34, -9.85]}, "agreement": "The functionals agree on the sign at 300 °C, where they differ by up to 2.52 eV, or 24% of its mean size."}, "H2": "none", "NH3": {"reaction": "3 HfN(s) + NH3(g) → Hf3N4(s) + 3/2 H2(g)", "electronic energy, and free energy at 200, 300 and 400 °C with each gas at 1 bar, in eV": {"rev-vdW-DF2": [-0.07, -0.45, -0.47, -0.5], "r²SCAN+rVV10": [-0.35, -0.73, -0.75, -0.77], "optB88-vdW": [-0.27, -0.65, -0.67, -0.69], "RPBE": [0.44, 0.06, 0.04, 0.02]}, "agreement": "The functionals disagree on the sign at 300 °C, where they differ by up to 0.79 eV, or 164% of its mean size."}}, "decomposition_in_the_gas": {"method": "Single points in Gaussian bases in our DFT code, on PBE0-D3(BJ) structures, for the single steps that a search with the learned potential OrbMol-v2 found likeliest. Saddles have transition-state theory's rates, and bonds that break without one a ceiling, from rejoining at every collision. The rates are for 10 Pa of the vapour in 100 Pa of N2, and are forward ones alone, so less is lost where the products rejoin. Surfaces, chains and routes of several steps aren't counted, and can be far faster. Against 5 measured rates of silanes' and aluminium alkyls' eliminations at high pressure, the rates were off by a mean factor of 18.1 in ωB97M-V, 19.8 in PBE0-D3(BJ) and 86.0 in r²SCAN-D4. As free-energy barriers, in ωB97M-V, 8 differences between them of over 0.2 eV (0.68 on average) were 29% off, and 100% had the right sign. So ωB97M-V missed our pass mark (tenfold, with differences under 50% off and 85% right in sign). No transition metal's rate was checked, nor the slowing at low pressure. These rates aren't in the simulation.", "Hf(N(CH3)2)4": {"fastest_at_400_°C": "Hf(N(CH3)2)4 → HfH(N(CH3)2)3 + CH3NCH2", "log10 of the calculated channels' forward rate per second at 200, 300 and 400 °C": {"ωB97M-V": [-6.4, -2.9, -0.3], "PBE0-D3(BJ)": [-7.8, -3.7, -0.5], "r²SCAN-D4": [-6.8, -3.3, -0.6], "ωB97M(2)": [-6.7, -3.2, -0.6]}}, "H2": {"fastest_at_400_°C": "H2 → 2 H", "log10 of a ceiling on the calculated channels' forward rate per second at 200, 300 and 400 °C": {"ωB97M-V": [-39.8, -31.6, -25.8], "PBE0-D3(BJ)": [-38.0, -30.1, -24.5], "r²SCAN-D4": [-39.4, -31.3, -25.6], "ωB97M(2)": [-39.8, -31.6, -25.8], "CCSD(T)": [-40.2, -31.9, -26.1]}}, "NH3": {"fastest_at_400_°C": "NH3 → NH2 + H", "log10 of a ceiling on the calculated channels' forward rate per second at 200, 300 and 400 °C": {"ωB97M-V": [-38.2, -29.6, -23.6], "PBE0-D3(BJ)": [-36.8, -28.6, -22.7], "r²SCAN-D4": [-36.3, -28.1, -22.3], "ωB97M(2)": [-38.4, -29.8, -23.8], "CCSD(T)": [-37.9, -29.4, -23.5]}}}}, "simulated_growth": {"about": "Simulated every 25 °C. Growth is the metal's atoms a nm² in the last cycle, and counts from 0.15. It's unlimited, as in chemical vapour deposition, if it's over 30 or if a dose of the precursor by itself still deposits over a quarter as much after 200 to 1,900 s of it, on the shared steps, which lack any traps or routes that this cycle's add. That deposit may then still be changing, by tenfold or more. What one reactant deposits otherwise is named at about that share, and etching is a net loss of the metal. Such rates assume an endless supply of gas. Self-limited growth needn't be saturated, since the cycle may clear the residues that stop a reactant by itself. A window is where growth is self-limited, the metal's share of the deposit is within 9 at.% of the film's, the precursor doesn't go on depositing with its residues, and no foreign solid is named. One is named only if it's favoured at the end of every dose (in unlimited growth, of the precursor's), among the elements and the incomplete set of compounds, nearly all binary, that were calculated. The face also has to hold over one atom a nm² of each of its foreign elements, even if only in whole ligands, so a solid may be favoured within a window too. Of several, the one that gains most for each of its atoms is named, though another may be more stable. Here a deposit with over 7 N for 6 Hf is off the film's composition too, since Hf3N4 would otherwise count as HfN. All four functionals put every checked deposition from a halide, a carbonyl or RuO4 too far uphill, by about half of its enthalpy's mean size, so a lack of growth, or etching, may be false even where they agree.", "doubt": "On a nitride the model has only some of the states through which a real cycle may run, and the metal has to lose its halogens and organic ligands before it joins the film. That can decide the outcome, so a lack of growth may be false. In rev-vdW-DF2 a deposit of another composition grows at 225 to 650 °C, which doesn't count as the film. At 225 °C the solids gain 1.3 N for each Hf. What the precursor deposits by itself may be the film, or a solid that would soon cover the face, though it grows at this face's rates. The precursor's carbon has no sink in the model's main runs, so any that stays shuts the face, and limits the growth by assumption. A lack of deposition by the precursor alone, or a window's upper end, is therefore no sign that it's stable. In the other limit, if its carbon can also become graphite with no barrier, which may be too easy, the precursor alone first goes on depositing at 350 °C in rev-vdW-DF2. Only bare C atoms and chains become graphite, so any other fragments can jam the face, and delay that by over 100 K. In rev-vdW-DF2 at 400 °C a dose converts or removes nearly all of the main solid in the one layer within reach, so with a deeper reach it might go on.", "rev-vdW-DF2": {"outcomes": {"50 to 150 °C": "no growth of HfN", "175 to 200 °C": "no growth of HfN, with solid C favoured", "225 to 300 °C": "self-limited growth, off the film's composition, with solid C favoured", "325 to 350 °C": "self-limited growth, off the film's composition", "375 °C": "unlimited growth, off the film's composition, with solid C favoured", "400 °C": "unlimited growth, off the film's composition, with solid C favoured; a dose converts or removes nearly all of the main solid within reach, so the amounts may depend on that assumed depth", "425 to 550 °C": "unlimited growth, off the film's composition, with solid C favoured", "575 to 650 °C": "unlimited growth, off the film's composition, with solid HfC favoured"}, "°C": [100, 150, 200, 250, 300, 350, 400], "Hf in a cycle": [0, 0, 0.079, 0.49, 3.8, 2.4, 3.2], "N in a cycle": [0.023, 0, 0.1, 0.65, 5.1, 3.1, 4.2], "Hf from the precursor alone, with no sink for its carbon": [0, 0, 0, 0, 0, 0.32, 2.5], "Hf from the precursor alone, if its residues can form solids, and its carbon graphite, with no barrier": [0, 0, 0, 0, 0, 0.32, 2.5], "C left in broken ligands by its first dose": [2.9, 2.9, 3.2, 4.5, 4.4, 4.5, 4.1], "at_200_°C_where_the_cycles_give_no_growth": {"left_on_each_nm2": {"NH2*": 8.8, "CN*": 1.1, "Hf(N(CH3)2)3(NH)*": 0.88, "NH*": 0.39}, "most_limiting_step": "CH3NCH2* → CH3NCH2(g), in the dose and purge of Hf(N(CH3)2)4. Its barrier on the bare face is 1.97 eV. Made ten times faster both ways, it raises the growth a few cycles later from 0.079 to 0.12, the most of 32 tried that pile up no residue. Over the last 20 of 200 more cycles the mean growth is 0.12 with that haste, and 0.079 without."}}, "r²SCAN+rVV10": {"outcomes": {"50 to 200 °C": "no growth of HfN", "225 to 275 °C": "no growth of HfN, with solid C favoured", "300 to 375 °C": "self-limited growth, off the film's composition", "400 °C": "unlimited growth, off the film's composition, with solid C favoured", "425 °C": "unlimited growth, off the film's composition, with solid C favoured; a dose converts or removes nearly all of the main solid within reach, so the amounts may depend on that assumed depth", "450 to 500 °C": "unlimited growth, off the film's composition, with solid C favoured", "525 to 650 °C": "unlimited growth, off the film's composition, with solid HfC favoured"}, "°C": [100, 150, 200, 250, 300, 350, 400], "Hf in a cycle": [0, 0, 0.013, 0.061, 0.27, 1.5, 2.5], "N in a cycle": [0, 0, 0.018, 0.081, 0.36, 2.0, 3.4], "Hf from the precursor alone, with no sink for its carbon": [0, 0, 0, 0, 0, 0.086, 0.82], "Hf from the precursor alone, if its residues can form solids, and its carbon graphite, with no barrier": [0, 0, 0, 0, 0, 0.086, 0.82], "C left in broken ligands by its first dose": [2.9, 2.9, 3.0, 5.5, 4.8, 4.8, 4.6], "at_275_°C_where_the_cycles_give_no_growth": {"left_on_each_nm2": {"NH2*": 7.5, "CN*": 5.5, "NH*": 1.2, "H*": 0.28}, "most_limiting_step": "HCN* → HCN(g), in the dose and purge of H2. Its barrier on the bare face is 2.22 eV. Made ten times faster both ways, it raises the growth a few cycles later from 0.13 to 0.31, the most of 35 tried that pile up no residue. Over the last 20 of 200 more cycles the mean growth is 0.31 with that haste, and 0.13 without."}}, "optB88-vdW": {"outcomes": {"50 to 175 °C": "no growth of HfN", "200 to 225 °C": "no growth of HfN, with solid C favoured", "250 to 275 °C": "self-limited growth, off the film's composition, with solid C favoured", "300 to 325 °C": "self-limited growth, off the film's composition", "350 °C": "unlimited growth, off the film's composition, with solid C favoured", "375 °C": "unlimited growth, off the film's composition, with solid C favoured; a dose converts or removes nearly all of the main solid within reach, so the amounts may depend on that assumed depth", "400 to 500 °C": "unlimited growth, off the film's composition, with solid C favoured", "525 to 650 °C": "unlimited growth, off the film's composition, with solid HfC favoured"}, "°C": [100, 150, 200, 250, 300, 350, 400], "Hf in a cycle": [0, 0, 0.053, 0.26, 2.0, 3.2, 5.5], "N in a cycle": [0.0084, 0, 0.07, 0.34, 2.6, 4.3, 7.4], "Hf from the precursor alone, with no sink for its carbon": [0, 0, 0, 0, 0.086, 1.0, 5.4], "Hf from the precursor alone, if its residues can form solids, and its carbon graphite, with no barrier": [0, 0, 0, 0, 0.086, 1.0, 5.4], "C left in broken ligands by its first dose": [2.9, 2.9, 3.4, 4.6, 4.5, 4.5, 4.2], "at_225_°C_where_the_cycles_give_no_growth": {"left_on_each_nm2": {"NH2*": 7.7, "CN*": 5.3, "NH*": 0.84, "H*": 0.77}, "most_limiting_step": "HCN* → HCN(g), in the dose and purge of H2. Its barrier on the bare face is 1.94 eV. Made ten times faster both ways, it raises the growth a few cycles later from 0.13 to 0.22, the most of 31 tried that pile up no residue. Over the last 20 of 200 more cycles the mean growth is 0.22 with that haste, and 0.13 without."}}, "RPBE": {"outcomes": {"50 to 450 °C": "no growth of HfN", "475 to 650 °C": "no growth of HfN; a dose converts or removes nearly all of the main solid within reach, so the amounts may depend on that assumed depth"}, "°C": [100, 150, 200, 250, 300, 350, 400], "Hf in a cycle": [0, 0, 0, 0, 0, 0, 0], "N in a cycle": [0, 0.018, 0, 0, 0, 0, 0], "Hf from the precursor alone, with no sink for its carbon": [0, 0, 0, 0, 0, 0, 0], "Hf from the precursor alone, if its residues can form solids, and its carbon graphite, with no barrier": [0, 0, 0, 0, 0, 0, 0], "C left in broken ligands by its first dose": [0, 0, 0, 0, 0, 0, 0], "at_400_°C_where_the_cycles_give_no_growth": {"left_on_each_nm2": {"NH*": 0.51}, "most_limiting_step": "Hf(N(CH3)2)4* → Hf(CH3NCH2)(N(CH3)2)3* + H*, in the dose and purge of Hf(N(CH3)2)4. Its barrier on the bare face is 0.45 eV. Made ten times faster both ways, it raises the growth a few cycles later from 2e-08 to 1.9e-07, the most of 51 tried that pile up no residue. Over the last 20 of 200 more cycles the mean growth is 1.9e-07 with that haste, and 2e-08 without."}}, "rev-vdW-DF2, if every adsorbate crowds every other": {"50 to 200 °C": "no growth of HfN", "225 °C": "self-limited growth, off the film's composition", "250 to 275 °C": "self-limited growth, off the film's composition, with solid C favoured", "300 to 350 °C": "self-limited growth, off the film's composition", "375 °C": "unlimited growth, off the film's composition, with solid C favoured", "400 °C": "unlimited growth, off the film's composition, with solid C favoured; a dose converts or removes nearly all of the main solid within reach, so the amounts may depend on that assumed depth", "425 to 575 °C": "unlimited growth, off the film's composition, with solid C favoured", "600 to 650 °C": "unlimited growth, off the film's composition, with solid HfC favoured"}}, "one_simulated_cycle": {"about": "Cycle 5 of rev-vdW-DF2's simulation at 300 °C, on each nm². Only the largest amounts are given.", "doses": [{"dose": "Hf(N(CH3)2)4", "gases_given_off_less_taken_up": {"CH3NCH2(g)": 11, "H2(g)": 6.9, "HCN(g)": 4.2, "Hf(N(CH3)2)4(g)": -3.8, "NH3(g)": 1.4, "C2H4(g)": 0.24, "CH2NH(g)": 0.055}, "left_after_its_purge": {"Hf(CH3NCH2)(N(CH3)2)*": 1.5, "CN*": 1.1, "CH3*": 0.21}, "change_in_solids": {"HfN(s)": 1.3, "Hf3N4(s)": 0.33}}, {"dose": "H2", "gases_given_off_less_taken_up": {"HCN(g)": 0.085, "CH4(g)": 0.027, "C2H4(g)": 0.018, "H2(g)": 0.018}, "left_after_its_purge": {"Hf(CH3NCH2)(N(CH3)2)*": 1.5, "CN*": 1.1, "CH3*": 0.19}, "change_in_solids": {"HfN(s)": 0.048}}, {"dose": "NH3", "gases_given_off_less_taken_up": {"H2(g)": 17, "NH3(g)": -10, "CH3NCH2(g)": 0.76, "N2(g)": 0.73, "HCN(g)": 0.64, "C2H4(g)": 0.16, "CH2NH(g)": 0.12}, "left_after_its_purge": {"CN*": 4.5, "NH2*": 2.3, "NH*": 1.8}, "change_in_solids": {"HfN(s)": -1.3, "Hf3N4(s)": 0.95}}]}, "simulated_window_up_to_400_°C": {"rev-vdW-DF2": "none", "r²SCAN+rVV10": "none", "optB88-vdW": "none", "RPBE": "none", "agreement": "No functional has one.", "rev-vdW-DF2, if every adsorbate crowds every other": "none", "rev-vdW-DF2, if the steps whose tops weren't found have no barrier": "none", "self-limited growth, without the window's other conditions": {"rev-vdW-DF2": "225 to 350 °C", "r²SCAN+rVV10": "300 to 375 °C", "optB88-vdW": "250 to 325 °C", "RPBE": "none"}}}